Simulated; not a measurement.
{"formula": "C14H12F2MnO6", "space_group": "P2_1/c", "property": "orbital make-up of the electronic states", "method": {"name": "r²SCAN+rVV10, with Löwdin's projections of the states", "program": "our DFT code", "known_error": "In our tests on 61 crystals, our DFT code and VASP agreed within 0.05 eV on a centre and 1 point on a share nine times in ten, but another choice of orbitals often changes a share by 10 to 60% of itself, and typically moves a centre by 0.1 eV, or by 0.3 for an early metal's d and 0.7 for a metal's p."}, "notes": ["Our DFT code projects the states on free atoms' orbitals, made orthogonal by Löwdin's method, and our own script averages over energy, so counts and shares are approximate.", "A shell's centre is the mean energy of the middle 80% of its filled states, over all its element's atoms, and its marks are the means around their 10% and 90% points. Its count includes its share of the bonds, so a formally empty shell has one too.", "Energies are from the valence-band top, and states are counted down to −12 eV. A shell may have gaps between its marks, so its centre is a mean and needn't be a level. Weight in a distant band can pull a mark far out, and the centre too.", "The shares of the highest filled and the lowest empty state are means over any states that are degenerate with them. Those within 0.3 eV can differ, since a flatter band nearby can outweigh that state.", "The rest of the states lies in shells that aren't named, such as most elements' outer s, or in no orbital, as between the atoms. Most metals' empty p shells aren't projected on, so their neighbours' counts and shares take in part of that weight.", "The remaining notes are on the crystal's structure and ground state.", "Without a U, the gap in r²SCAN+rVV10 of a compound with moments on an open d shell can be several times too narrow.", "r²SCAN+rVV10 can choose the wrong magnetic order, or give one to a crystal that really has none."], "caution": "Some of these results are doubtful; see the notes after them.", "structure": {"cell": {"a": 14.227, "b": 6.531, "c": 7.251, "beta": 96.27}, "sites": [["Mn", "2a", 0, 0, 0], ["H", "4e", 0.0731, 0.1184, 0.4032], ["H", "4e", 0.0784, 0.1086, 0.6173], ["H", "4e", 0.2286, 0.0778, 0.9271], ["H", "4e", 0.2489, 0.0734, 0.391], ["H", "4e", 0.394, 0.0915, 0.09], ["H", "4e", 0.4122, 0.0597, 0.5631], ["C", "4e", 0.1329, 0.7454, 0.7984], ["C", "4e", 0.2296, 0.7484, 0.3983], ["C", "4e", 0.27, 0.5603, 0.4539], ["C", "4e", 0.2807, 0.5712, 0.9363], ["C", "4e", 0.3608, 0.5513, 0.5445], ["C", "4e", 0.371, 0.5771, 0.0303], ["C", "4e", 0.4087, 0.7336, 0.5813], ["O", "4e", 0.0742, 0.2046, 0.5132], ["O", "4e", 0.0842, 0.5906, 0.2884], ["O", "4e", 0.1022, 0.5775, 0.729], ["F", "4e", 0.4968, 0.7262, 0.6726]], "relaxed_in": "r²SCAN+rVV10", "starting_structure": "a measured one from the Crystallography Open Database"}, "values": {"filled_shells": {"Mn 3d": {"electrons_per_atom": 5.2, "centre_eV": -1.58, "lower_mark_eV": -4.8, "upper_mark_eV": -0.1}, "H 1s": {"electrons_per_atom": 0.6, "centre_eV": -7.29, "lower_mark_eV": -10.5, "upper_mark_eV": -4.3}, "C 2p": {"electrons_per_atom": 2.5, "centre_eV": -5.82, "lower_mark_eV": -10.0, "upper_mark_eV": -2.0}, "O 2p": {"electrons_per_atom": 4.8, "centre_eV": -4.99, "lower_mark_eV": -8.9, "upper_mark_eV": -2.2}, "F 2p": {"electrons_per_atom": 5.0, "centre_eV": -6.95, "lower_mark_eV": -9.6, "upper_mark_eV": -4.3}}, "shares_within_0.3_eV_of_the_valence_band_top_percent": {"Mn 3d": 67, "O 2p": 23, "C 2p": 5, "the rest": 5}, "shares_within_0.3_eV_of_the_conduction_band_bottom_percent": {"C 2p": 74, "O 2p": 15, "Mn 3d": 2, "F 2p": 2, "H 1s": 1, "the rest": 5}, "shares_of_the_highest_filled_state_percent": {"Mn 3d": 64, "O 2p": 26, "C 2p": 5, "the rest": 4}, "shares_of_the_lowest_empty_state_percent": {"C 2p": 74, "O 2p": 13, "F 2p": 2, "Mn 3d": 2, "H 1s": 2, "the rest": 7}}, "ground_state": {"method": "r²SCAN+rVV10", "program": "our DFT code", "energy_above_hull_meV_per_atom": 206, "magnetic_order": "antiferromagnetic"}, "notes_on_the_results": {"notes": ["What a shell has below the lowest energy that is counted, as in the 2s bands of N, O and F, is left out, so its count can be short. That limit may run through a band here, so the marks and centres of H 1s may depend on it."]}, "run_times": {"this_property": ["Our DFT code, r²SCAN+rVV10 single point with density of states (70 atoms, 48 k-points, 288-point k-mesh for the density of states, spin-polarised): 6.1 min on 16 vCPUs (AMD EPYC)."]}}